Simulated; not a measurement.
{"formula": "TaVTe4", "space_group": "P2/m", "property": "magnetic ground state among collinear orders", "method": {"name": "r²SCAN+rVV10", "program": "dft", "known_error": "On metals of V to Ni other than oxides and halides in our tests, it told rightly whether a magnet has a net moment or is an antiferromagnet in 82 of 96, made strong magnets' net moments 14% too large on average, and gave moments to 13 of 22 that have no magnetic order. Its competing phases and elements may have used any of our builds. Put on one zero, their energies agreed within 0.13 meV per atom in nine of ten, but about one magnetic run in fifty ended in another state."}, "notes": ["The moments are spins alone, and a site's is that within a sphere whose radius is about 0.4 of its atom's shortest bond.", "A label such as Te1 counts that element's sites, in the structure's order.", "The values with spin–orbit coupling rest on a further run, with no atom moved and the spins started along c. All the others leave it out.", "Plain r²SCAN's moments in the antiferromagnetic metals that we tested were about right where the measured ones are large, but 1 to 2 μB too high where those are about 2 μB or less. Plain r²SCAN also gives moments, small or large, to many metals that have no magnetic order."], "caution": "Some of these results are doubtful; see the notes after them.", "values": {"magnetic_order": "antiferromagnetic", "kind_of_order_is_decided_in_this_method": true, "net_moment_μB_per_formula_unit": 0.0, "site_moments_μB": {"V": [1.84, -1.84], "Te1": [0.07, -0.07]}, "with_spin_orbit": {"sizes_of_spin_moments_μB": {"V": 1.85}}, "without_it_on_the_same_k_points": {"sizes_of_spin_moments_μB": {"V": 1.84}}, "list_of_orders": [{"order": "the ground state's order (spins opposed in none of the V–V pairs at 3.69 Å, all at 6.46 Å and all at 7.29 Å)", "energy_meV_per_magnetic_atom": -16.2}, {"order": "spins opposed in none of the V–V pairs at 3.69 Å, all at 6.46 Å and half at 7.29 Å", "energy_meV_per_magnetic_atom": -14.0}, {"order": "spins opposed in none of the V–V pairs at 3.69 Å, all at 6.46 Å and none at 7.29 Å", "energy_meV_per_magnetic_atom": -12.3}, {"order": "parallel spins", "energy_meV_per_magnetic_atom": 0}, {"order": "spins opposed in all of the V–V pairs at 3.69 Å, none at 6.46 Å and none at 7.29 Å", "energy_meV_per_magnetic_atom": 3.0}]}, "structure": {"cell": {"a": 6.471, "b": 3.656, "c": 7.322, "beta": 106.79}, "sites": [["Ta", "1a", 0, 0, 0], ["V", "1e", 0.5, 0.5, 0], ["Te", "2m", 0.2544, 0, 0.7519], ["Te", "2n", 0.2553, 0.5, 0.2527]], "relaxed_in": "r²SCAN+rVV10", "starting_structure": "a calculated one from the Alexandria database"}, "ground_state": {"method": "r²SCAN+rVV10", "program": "dft", "energy_above_hull_meV_per_atom": 44}, "notes_on_the_results": {"notes": ["By their coarse meshes of k-points, the list's energies can be several meV off.", "Spins are parallel out to 3.66 Å, and opposed in all of the V–V pairs at 6.47 Å and in half at 7.32 Å. The spins form alternating (1 0 −1) layers, 5.5 Å apart.", "This is the lowest state found from 11 collinear starts. The list's distances and energies, per V, are from rougher runs with fewer k-points, on the structure relaxed from parallel spins. With the two compared states relaxed and with the full k-points, this state lies 22 meV per V below parallel spins. The list leaves out further states, from +1.6 up.", "The ground state's bands, in r²SCAN+rVV10, touch or overlap only slightly, and that functional can close a real gap."]}}